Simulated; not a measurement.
{"subject": "Diffusion of one Ta adatom on Nb(110)", "series": ["Adatoms on Nb(110), in which the adatom changes", "Ta adatoms on metals' bcc (110) faces, in which the substrate's metal changes"], "substrate": "The cell has Nb₆₄ and one adatom, in 11.41 × 11.41 Å at 109°, and is 22.5 Å high. It was cut from the bcc crystal (a = 3.294 Å in r²SCAN+rVV10), with close-packed rows along x, and its lowest 32 atoms are held. The clean slab was relaxed in each semilocal method, also from one random shake, which found nothing lower by over 0.02 eV. No other reconstruction was tried, whatever the real face does.", "method": {"r²SCAN+rVV10": "Plane-wave PAW in the DFT code, with a cutoff of 450 eV (the middle of a smooth one), 3 × 3 k-points centred on Γ, Gaussian smearing of 0.15 eV extrapolated to zero, and a dipole correction. Spin is collinear, with a free moment. Each site and saddle is converged to 0.03 eV/Å on DFT's own forces, and each saddle's DFT curvature along its path is negative or nearly zero, unless a doubt says otherwise. Forces had an SCF tolerance of 1e-6 eV an atom, which is looser than the default. Each energy had the default, and the program's search for lower electronic states.", "PBEsol": "Converged in the same way at its own lattice constant (-0.7%), with a cutoff of 420 eV. Its points began at r²SCAN+rVV10's, and it had no search of its own for other sites or paths.", "RPBE": "Converged in the same way at its own lattice constant (+1.1%), with a cutoff of 420 eV. Its points began at r²SCAN+rVV10's, and it had no search of its own for other sites or paths.", "search": "The learned potential PET-MAD-S v1.6.0 and then PET-OMat-S v1.0.0, corrected to this case's 15 r²SCAN+rVV10 points, proposed the structures. From 6 unlike places it found 1 site and traced 2 paths between sites, and 1 exchange with one surface atom, of which DFT followed the lowest if it came within about 0.6 eV of the hops. Every energy here is DFT's, but which sites a saddle joins, and the stability of each point in other directions, rest on that corrected potential. An exchange that DFT didn't follow can still end far below the adatom's lowest site.", "left_out": "The energies have no zero-point or thermal part, and no spin–orbit coupling. The cell is neutral, and the surface has no defects but those named."}, "known_errors": ["Against 87 measured barriers on flat faces, mostly of metals, r²SCAN+rVV10's median error is 26% (0.08 eV), more often too high than too low, which misses our mark of 20%. Between cases that share an adatom or a substrate and differ by over 0.1 eV, it has the right order in 169 of 186 pairs, with a mean error of 47% of the mean difference. The measurements have errors too, and those of different laboratories sometimes differ severalfold. On the 67 that all three have, the median errors are 25% in r²SCAN+rVV10, 26% in PBEsol and 19% in RPBE.", "Against 26 measured adsorption energies of metal atoms, nearly all on metals, r²SCAN+rVV10's median error is 26% (0.53 eV; always guessing the measured median gives 15%), and it binds too strongly in 21. That misses our mark of 10%.", "A harder search from other starts, begun on another potential, was made for 24 random cases of this sort. It changed none of 31 barriers by over 0.03 eV, and 2 more had a value in only one of the searches. Rearranged structures are only met by chance, and it met one over 0.1 eV below the usual search's lowest in 1 of those cases. In one its lowest site was 1.6 eV (20%) higher.", "In 15 random cases on flat metals, two more layers with a finer k-mesh and more vacuum changed barriers by a mean of 0.01 eV (2% of their mean size) and at most 0.03 eV, and adsorption energies by a mean of 0.04 eV (1% or less of their mean size) and at most 0.14 eV. In 1 case the larger cell gave no barrier. In one more the two cells' lowest sites were unlike structures, 2.8 eV apart.", "In 11 random cases on flat metals, a wider cell changed barriers by a mean of 0.01 eV (3% of their mean size) and at most 0.07 eV, and adsorption energies by a mean of 0.04 eV (1% of their mean size) and at most 0.11 eV. In one more the two cells' lowest sites were unlike structures, 1.1 eV apart."], "meanings": "An adsorption energy is from the clean slab and the free atom, and is negative where the atom binds. A barrier for hopping is the highest saddle on the lowest route that was found from the adatom's lowest site to a copy of it, less that site's energy. A structure counts as rearranged, and not as a site, if an atom of the slab has left its place, or if the adatom lies over 2 Å below where it would touch the slab from above (by covalent radii).", "energies_eV": {"barrier for hopping, in the easiest direction": {"r²SCAN+rVV10": 0.414, "PBEsol": 0.409, "RPBE": 0.378}, "adsorption energy": {"r²SCAN+rVV10": -6.357, "PBEsol": -6.971, "RPBE": -5.742}}, "agreement_between_methods": ["The barrier for hopping spans 0.036 eV among these 3 methods, or 9% of their mean size.", "The adsorption energy spans 1.229 eV among these 3 methods, or 19% of their mean size.", "They agree on the sign of each energy that more than one of them gives."], "rates_per_second": {"about": "At 25, 100, 250 and 400 °C, for crossing one copy of that saddle from the site that its barrier counts from, by transition-state theory with no tunnelling or recrossing. Every method takes r²SCAN+rVV10's prefactors, which treat the adatom alone, on a held slab, as a quantum harmonic oscillator. The prefactors haven't been checked against measurements, and an error of 0.1 eV in a barrier changes a rate 49-fold at 25 °C and 5.6-fold at 400 °C.", "hopping, in the easiest direction": {"prefactor": "1.4e12, 1.4e12, 1.4e12, 1.4e12 (from vibrations of 1.3, 2.3 and 4.1 THz at the site, and 2.2 and 4.1 THz across the saddle)", "r²SCAN+rVV10": "1.4e5, 3.6e6, 1.4e8, 1.1e9", "PBEsol": "1.7e5, 4.2e6, 1.6e8, 1.2e9", "RPBE": "5.7e5, 1.1e7, 3.2e8, 2.1e9", "fastest_over_slowest": "4.1, 3.1, 2.2, 1.9"}}, "routes_in_r²SCAN+rVV10": {"barrier for hopping, in the easiest direction": "Routes of this height span the whole plane. On the corrected potential one of them has 1 move, of 2.9 Å, and advances by (2.9, 0.0) Å."}, "sites_and_saddles_in_r²SCAN+rVV10": {"lowest site": {"place": "a long bridge (the lattice's own site)", "nearest_neighbours_A": "2 Nb at 2.53, 2 Nb at 2.91", "height_over_the_clean_slab's_outermost_atom_A": 1.76, "most_displaced_atom_of_the_slab": "Nb, by 0.12 Å", "adatom's_Bader_charge_e": -0.24, "adatom's_Hirshfeld_moment_muB": 0.73, "cell's_moment_muB": 0.7, "change_in_the_work_function_eV": -0.39, "atoms_around_the_adatom_A": "Ta 0.00 0.00 0.00; Nb -0.98 -1.39 -1.86; Nb 0.98 1.39 -1.86; Nb 1.94 -1.37 -1.68; Nb -1.94 1.37 -1.68; Nb 0.00 0.00 -4.07"}, "saddle of the hop": {"energy_over_the_lowest_site_eV": 0.414, "place": "a short bridge", "nearest_neighbours_A": "2 Nb at 2.48", "height_over_the_clean_slab's_outermost_atom_A": 1.85, "most_displaced_atom_of_the_slab": "Nb, by 0.17 Å", "adatom's_Bader_charge_e": -0.18, "adatom's_Hirshfeld_moment_muB": 0.88, "cell's_moment_muB": 0.71, "change_in_the_work_function_eV": -0.4, "adatom's_rough_share_of_the_motion_along_the_path": 0.9, "atoms_around_the_adatom_A": "Ta 0.00 0.00 0.00; Nb -0.55 1.44 -1.94; Nb 0.54 -1.45 -1.94; Nb 2.29 1.26 -1.77; Nb -2.30 -1.27 -1.77; Nb -3.41 1.38 -1.82; Nb 3.41 -1.39 -1.82"}}, "clean_surface": {"work_function_eV": {"r²SCAN+rVV10": 4.67, "PBEsol": 4.6, "RPBE": 4.35}, "top_layer's_d_band_centre_from_the_Fermi_level_eV": {"r²SCAN+rVV10": {"Nb": 0.98}}}, "free_atom": {"moment_muB": {"r²SCAN+rVV10": 3.0, "PBEsol": 3.0, "RPBE": 3.0}}, "run_times": ["r²SCAN+rVV10 relaxation of a bulk metal in the DFT code (1 atoms): 10 s on 8 vCPUs (AMD EPYC).", "r²SCAN+rVV10 relaxation of a clean slab (64 atoms): 424 s on 16 vCPUs (AMD EPYC).", "search for sites and paths on the learned potential PET-MAD-S v1.6.0 (65 atoms): 525 s on 8 vCPUs (AMD EPYC).", "r²SCAN+rVV10 single points that steer the search in the DFT code, 3 runs (65 atoms): 15 to 23 s each on one H100.", "search for sites and paths on the learned potential PET-OMat-S v1.0.0, corrected to the DFT points so far, 2 runs (65 atoms): 124 to 138 s each on 8 vCPUs (AMD EPYC, Intel Xeon).", "r²SCAN+rVV10 points that settle a minimum, and its search for lower states, in the DFT code (65 atoms): 67 s on one H100.", "r²SCAN+rVV10 points that settle a saddle, and its search for lower states, in the DFT code (65 atoms): 54 s on one H100.", "r²SCAN+rVV10 single point of a clean slab, with the search for lower states, in the DFT code (64 atoms): 1,320 s on 16 vCPUs (Intel Xeon).", "r²SCAN+rVV10 states of a free atom in the DFT code (1 atoms): 49 s on 8 vCPUs (AMD EPYC).", "r²SCAN+rVV10 single points for the adatom's vibrations in the DFT code, 2 runs (65 atoms): 37 to 47 s each on one H100.", "PBEsol relaxation of a bulk metal in the DFT code (1 atoms): 8 s on 8 vCPUs (AMD EPYC).", "PBEsol relaxation of a clean slab, 2 runs (64 atoms): 22 to 318 s each on 16 vCPUs (AMD EPYC).", "PBEsol single point of a clean slab, with the search for lower states, in the DFT code (64 atoms): 333 s on 16 vCPUs (AMD EPYC).", "PBEsol states of a free atom in the DFT code (1 atoms): 16 s on 8 vCPUs (AMD EPYC).", "PBEsol points that settle a minimum, and its search for lower states, in the DFT code (65 atoms): 30 s on one H100.", "PBEsol points that settle a saddle, and its search for lower states, in the DFT code (65 atoms): 37 s on one H100.", "RPBE relaxation of a bulk metal in the DFT code (1 atoms): 8 s on 8 vCPUs (AMD EPYC).", "RPBE relaxation of a clean slab, 2 runs (64 atoms): 37 to 348 s each on 16 vCPUs (AMD EPYC).", "RPBE single point of a clean slab, with the search for lower states, in the DFT code (64 atoms): 356 s on 16 vCPUs (AMD EPYC).", "RPBE states of a free atom in the DFT code (1 atoms): 17 s on 8 vCPUs (AMD EPYC).", "RPBE points that settle a minimum, and its search for lower states, in the DFT code (65 atoms): 39 s on one H100.", "RPBE points that settle a saddle, and its search for lower states, in the DFT code (65 atoms): 39 s on one H100."]}